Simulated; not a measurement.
{"formula": "SrZn2In", "space_group": "Pmma", "property": "Bader charges", "method": {"name": "r²SCAN, with Bader's analysis of the density", "program": "our DFT code", "known_error": "In our tests on over 100 crystals, our DFT code's and VASP's mean charges of an element differed by 0.01 e in the median, and by about 0.3 e at most, in perchlorates, where our DFT code's match a calculation with all the electrons."}, "notes": ["A Bader charge is not an oxidation state: in a salt it's usually smaller, and in an alloy it also counts how the atoms share the space.", "Our own script averages the atoms' charges, and gives any maximum of the density on a bond between two like atoms of a non-metal or metalloid to those atoms.", "Electrons between the atoms, as in an electride, count as an atom's unless the density has a maximum there."], "values": {"mean_charges_e": {"Sr": 1.31, "Zn": -0.29, "In": -0.73}, "mean_basin_volumes_Å3": {"Sr": 20.5, "Zn": 18.7, "In": 34.6}}, "structure": {"cell": {"a": 5.526, "b": 4.257, "c": 7.87}, "sites": [["Sr", "2e", 0.25, 0, 0.3159], ["Zn", "2b", 0, 0.5, 0], ["Zn", "2e", 0.25, 0, 0.9108], ["In", "2f", 0.25, 0.5, 0.6714]], "relaxed_in": "r²SCAN", "starting_structure": "a calculated one from the Alexandria database"}, "ground_state": {"method": "r²SCAN", "program": "our DFT code", "energy_above_hull_meV_per_atom": 47, "magnetic_order": "none"}, "run_times": {"this_property": ["Our DFT code, r²SCAN single point with Bader charges (8 atoms, 490 k-points): 29 s on 4 vCPUs (AMD EPYC)."]}}